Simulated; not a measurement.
{"formula": "Sn3Bi2Sb6", "space_group": "R-3m", "property": "Bader charges", "method": {"name": "r²SCAN+rVV10, with Bader's analysis of the density", "program": "our DFT code", "known_error": "In our tests on over 100 crystals, our DFT code's and VASP's mean charges of an element differed by 0.01 e in the median, and by about 0.3 e at most, in perchlorates, where our DFT code's match a calculation with all the electrons."}, "notes": ["Sites are numbered by element in the order of the structure's list, and are given only where an element's atoms differ by 0.05 e or more.", "A Bader charge is not an oxidation state: in a salt it's usually smaller, and in an alloy it also counts how the atoms share the space.", "Our own script averages the atoms' charges, and gives any maximum of the density on a bond between two like atoms of a non-metal or metalloid to those atoms.", "Electrons between the atoms, as in an electride, count as an atom's unless the density has a maximum there.", "The values leave out spin–orbit coupling."], "structure": {"cell": {"a": 4.402, "c": 60.374}, "sites": [["Sn", "3a", 0, 0, 0], ["Sn", "6c", 0, 0, 0.2779], ["Bi", "6c", 0, 0, 0.1807], ["Sb", "6c", 0, 0, 0.0896], ["Sb", "6c", 0, 0, 0.3632], ["Sb", "6c", 0, 0, 0.4479]], "relaxed_in": "r²SCAN+rVV10", "starting_structure": "a calculated one, made by putting other elements into a structure from the Materials Project or the Crystallography Open Database and relaxing it with the learned potential PET-OMat"}, "values": {"mean_charges_e": {"Sn": 0.37, "Bi": 0.04, "Sb": -0.2}, "charges_of_unlike_sites_e": {"Sn1": 0.45, "Sn2": 0.34, "Sb1": -0.08, "Sb2": -0.49, "Sb3": -0.03}, "mean_basin_volumes_Å3": {"Sn": 26.7, "Bi": 33.4, "Sb": 31.8}}, "ground_state": {"method": "r²SCAN+rVV10", "program": "our DFT code", "energy_above_hull_meV_per_atom": 22, "magnetic_order": "none"}, "run_times": {"this_property": ["Our DFT code, r²SCAN+rVV10 single point with Bader charges (11 atoms, 242 k-points): 15 s on 16 vCPUs (AMD EPYC)."]}}